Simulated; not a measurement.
{"formula": "TiNb2Te4Se2", "space_group": "R3m", "property": "band gap", "method": {"name": "HSE06, without phonons or spin–orbit coupling", "program": "dft", "known_error": "In our tests HSE06 left no gap in two magnets that are measured to have one of about 1 eV or more."}, "notes": ["The calculation keeps the crystal's symmetry, so it could miss a gap that needs orbitals or charges to order, or atoms to pair.", "Spin–orbit coupling, which is left out, can open a gap in a partly filled 4d or 5d shell.", "An atomic sphere holds only a third to three quarters of a 4d or 5d ion's spin.", "The remaining notes are on the crystal's structure and ground state.", "r²SCAN+rVV10 can give a metal moments that are too large, or that the real one lacks, and can choose the wrong order."], "caution": "Some of these results are doubtful; see the notes after them.", "structure": {"cell": {"a": 3.63, "c": 60.897}, "sites": [["Ti", "3a", 0, 0, 0], ["Nb", "3a", 0, 0, 0.2251], ["Nb", "3a", 0, 0, 0.4422], ["Te", "3a", 0, 0, 0.0785], ["Te", "3a", 0, 0, 0.1393], ["Te", "3a", 0, 0, 0.5281], ["Te", "3a", 0, 0, 0.5889], ["Se", "3a", 0, 0, 0.3077], ["Se", "3a", 0, 0, 0.359]], "relaxed_in": "r²SCAN+rVV10", "starting_structure": "a calculated one from the Alexandria database"}, "values": {"band_gap_eV": 0.0, "sizes_of_the_largest_moments_within_atomic_spheres_μB": {"Nb": 0.67}}, "ground_state": {"method": "r²SCAN+rVV10", "program": "dft", "energy_above_hull_meV_per_atom": 78, "band_gap_eV": 0.0, "band_gap_with_spin_orbit_eV": 0.0, "magnetic_order": "ferromagnetic", "kind_of_order_is_decided_in_this_method": false}, "notes_on_the_results": {"notes": ["It isn't counted as a half-metal in HSE06: the minority spin has a gap of 0.09 eV, but the Fermi level lies at or beyond its upper edge.", "HSE06's run for the gap ends with other moments than the ground state's: the net moment per formula unit goes from 1.64 to 1.96 μB.", "The remaining notes are on the crystal's structure and ground state.", "The crystal's relaxation began in space group P3m1 with 9 atoms in the primitive cell, and didn't keep that symmetry.", "The magnetic order is undecided, since the lowest states are too close to rank with confidence."]}, "run_times": {"this_property": ["HSE06 single point with band energies, 2 runs (9 atoms, 60 k-points, bands at 8 k-points, spin-polarised): 91 s to 4.4 min each on 16 vCPUs.", "PBEsol+U single point, 4 runs (9 atoms, 16 k-points, spin-polarised): 14 to 19 s each on 4 vCPUs (Intel Xeon), summing to 67 s.", "PBEsol+U search for the lowest filling of the orbitals (9 atoms, 16 k-points, spin-polarised, light settings): 2.2 min on 4 vCPUs (Intel Xeon).", "Together these used 1.8 vCPU-hours."]}}